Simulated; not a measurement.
{"formula": "(H3O)2SiF6·2H2O", "space_group": "P2_1/c", "property": "electric field gradients and quadrupole couplings", "method": {"name": "r²SCAN+rVV10", "program": "dft", "known_error": "In our tests on 74 crystals, 83 quadrupole couplings of various elements lay typically 10% from the measured ones, and within 25% four times in five, though small ones can be far off."}, "notes": ["The gradients are for atoms at rest. Vzz is the tensor's principal value of largest size. A coupling is the size of eQVzz/h, for the isotope's tabulated quadrupole moment Q (Stone, IAEA, INDC(NDS)-0833, 2021). A site's number counts its element's sites in the structure's order.", "Our tests had no ²H. Where water or a CH₃, NH₃ or NH₄ group turns, a measured coupling is an average, and can be far smaller.", "The remaining notes are on the crystal's structure and ground state.", "In a crystal of molecules, the gap in r²SCAN+rVV10 was typically 35 to 45% narrower than by G₀W₀ in our tests."], "structure": {"cell": {"a": 5.916, "b": 9.765, "c": 6.307, "beta": 105.56}, "sites": [["H", "4e", 0.1715, 0.1142, 0.6519], ["H", "4e", 0.2147, 0.1234, 0.4131], ["H", "4e", 0.2587, 0.7344, 0.7595], ["H", "4e", 0.4054, 0.6367, 0.3581], ["H", "4e", 0.4269, 0.1929, 0.6352], ["Si", "2a", 0, 0, 0], ["O", "4e", 0.2939, 0.1117, 0.5717], ["O", "4e", 0.4078, 0.7193, 0.2713], ["F", "4e", 0.0388, 0.6031, 0.7262], ["F", "4e", 0.057, 0.1396, 0.1662], ["F", "4e", 0.2855, 0.5134, 0.5146]], "relaxed_in": "r²SCAN+rVV10", "starting_structure": "a calculated one from the Materials Project"}, "values": {"sites": {"H1": {"Vzz_1e21_V_per_m2": 3.1, "asymmetry": 0.14, "isotope": "2H", "quadrupole_coupling_size_MHz": 0.214, "highest_NQR_line_MHz": 0.168}, "H2": {"Vzz_1e21_V_per_m2": 2.99, "asymmetry": 0.13, "isotope": "2H", "quadrupole_coupling_size_MHz": 0.206, "highest_NQR_line_MHz": 0.161}, "H3": {"Vzz_1e21_V_per_m2": 3.63, "asymmetry": 0.1, "isotope": "2H", "quadrupole_coupling_size_MHz": 0.251, "highest_NQR_line_MHz": 0.194}, "H4": {"Vzz_1e21_V_per_m2": 3.6, "asymmetry": 0.1, "isotope": "2H", "quadrupole_coupling_size_MHz": 0.249, "highest_NQR_line_MHz": 0.193}, "H5": {"Vzz_1e21_V_per_m2": 0.64, "asymmetry": 0.27, "isotope": "2H", "quadrupole_coupling_size_MHz": 0.044, "highest_NQR_line_MHz": 0.036}, "Si": {"Vzz_1e21_V_per_m2": -1.54, "asymmetry": 0.58}, "O1": {"Vzz_1e21_V_per_m2": -13.1, "asymmetry": 0.39, "Vzz_axis": "at 75° to the line to its nearest atom, an H", "isotope": "17O", "quadrupole_coupling_size_MHz": 8.14, "highest_NQR_line_MHz": 2.37}, "O2": {"Vzz_1e21_V_per_m2": -12.9, "asymmetry": 0.73, "Vzz_axis": "at 81° to the line to its nearest atom, an H", "isotope": "17O", "quadrupole_coupling_size_MHz": 8.01, "highest_NQR_line_MHz": 2.22}, "F1": {"Vzz_1e21_V_per_m2": 10.7, "asymmetry": 0.41}, "F2": {"Vzz_1e21_V_per_m2": 11.2, "asymmetry": 0.28}, "F3": {"Vzz_1e21_V_per_m2": 11.4, "asymmetry": 0.08}}}, "ground_state": {"method": "r²SCAN+rVV10", "program": "dft", "energy_above_hull_meV_per_atom": 0, "magnetic_order": "none"}, "notes_on_the_results": {"notes": ["By Löwdin's projections, O1's p orbital along the axis of Vzz holds 1.91 electrons, and the two across it 1.53 each on average; O2's p orbital along the axis of Vzz holds 1.91 electrons, and the two across it 1.55 each on average. These counts move charge from anions to cations, so they compare only between sites with like neighbours, and to about 0.03 electron. In our tests such counts followed large changes of a gradient, but not always those of about 10%."]}, "run_times": {"this_property": ["r²SCAN+rVV10 single point with electric field gradients (42 atoms, 120 k-points): 13 s on 16 vCPUs (AMD EPYC).", "r²SCAN+rVV10 single point (42 atoms, 120 k-points): 17 s on 16 vCPUs (AMD EPYC).", "Together these used 8.0 vCPU-minutes."]}}